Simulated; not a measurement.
{"formula": "RbCmO2", "space_group": "R-3m", "property": "refractive index and optical absorption", "method": {"name": "r²SCAN by independent particles, moved to HSE06's gap, without excitons, local fields, phonons or spin–orbit coupling", "program": "dft", "known_error": "We have no test on magnets, and in our tests on 54 other crystals with direct gaps over 1.2 eV, it missed the refractive index measured below the gap by 3% on average."}, "notes": ["In a magnet one shift for all transitions is crude, and those within an ion's own shell, which colour many such crystals, are missing. If p, d or f levels of Cm form a band edge, spin–orbit coupling mixes them, which can brighten a weak or forbidden transition, though not one that parity forbids, and can shrink the spread between polarisations. r²SCAN misplaces the f levels of Cm, so the transitions from or to them are unreliable.", "Spin–orbit coupling, which is left out, narrows the band gap by an estimated 0.47 eV, and may move the onsets by as much.", "The onsets share the error of HSE06's gap. We have no test on such magnets, and in our tests on four magnetic dioxides of actinides HSE06 missed the measured gap by 0.3 eV on average.", "The remaining notes are on the crystal's structure and ground state.", "Nearly all the compounds of Cm from which the hull is built are copies of like elements' compounds, so a missing competing phase is likelier than usual.", "A non-collinear magnetic order, of which none was calculated, may be lower.", "The gap in r²SCAN is typically 20 to 30% too narrow, by our tests.", "With spin–orbit coupling a gap in r²SCAN is usually too narrow, so it needn't be nearer the real one than the gap without.", "r²SCAN can choose the wrong magnetic order, or give one to a crystal that really has none."], "caution": "Some of these results are doubtful; see the notes after them.", "structure": {"cell": {"a": 3.604, "c": 19.642}, "sites": [["Rb", "3a", 0, 0, 0], ["Cm", "3b", 0, 0, 0.5], ["O", "6c", 0, 0, 0.2272]], "relaxed_in": "r²SCAN", "starting_structure": "a guess, made by putting other elements into another crystal's structure, with its cell estimated from like compounds, by learned potentials and a fit to DFT's volumes"}, "values": {"refractive_index_at_long_wavelengths": 1.95, "electronic_permittivity": 3.81, "refractive_index_at_589_nm": 2.0, "refractive_index_at_589_nm_by_polarisation": {"across c": 2.04, "along c": 1.92}, "birefringence_at_long_wavelengths": 0.106, "birefringence_at_589_nm": 0.122, "abbe_number": 26, "onset_of_direct_absorption_at_1_per_μm_eV": 3.86, "onset_above_band_gap_eV": 0.07, "onset_of_direct_absorption_at_10_per_μm_eV": 4.37, "direct_absorption_at_589_nm_per_μm": 0, "efficiency_of_an_ideal_solar_cell_0.5_μm_thick_by_direct_absorption_percent": 0.2}, "ground_state": {"method": "r²SCAN", "program": "dft", "energy_above_hull_meV_per_atom": 0, "magnetic_order": "antiferromagnetic"}, "notes_on_the_results": {"notes": ["Every transition is moved up by 1.13 eV, which makes the least direct gap 3.80 eV, as in HSE06. That is also its band gap, to within 0.02 eV.", "The transition across r²SCAN's least direct gap is weak: its Kane energy 2|p|²/m is 0.55 eV, as a mean over polarisations (0.83 across c and 0.00 along c). The first transition at that point whose mean Kane energy is 1 eV or more lies 1.30 eV higher.", "Some polarisation reaches 1 per μm at 3.83 eV, and at 4.15 eV all of them do, a spread of 0.32 eV. By axis, it is first reached at 3.85 eV across c and 3.90 eV along c.", "Up to 11 eV, the mean ε₂, smoothed by 0.1 eV, has peaks of 2.7 at 5.8 eV and 3.3 at 7.8 eV.", "The order of its spins splits polarisations that the given structure makes alike, so the spread of the onsets is unsure, and the birefringence may owe something to that order."]}, "run_times": {"this_property": ["HSE06 single point with band energies (8 atoms, 64 k-points, bands at 3 k-points, spin-polarised): 67 s on 16 vCPUs (AMD EPYC).", "r²SCAN single point with independent-particle optics, 2 runs (8 atoms, 400 k-points, spin-polarised): 38 s (1 k-point for the optics, 39 empty bands) and 5.0 min (54 empty bands, k·p interpolation between the k-points) on 16 vCPUs (Intel Xeon).", "Together these used 1.8 vCPU-hours."]}}